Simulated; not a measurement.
{"material": "amorphous Sn₆₀In₄₀ oxide", "nominal_atomic_percent": {"In": 14.29, "O": 64.29, "Sn": 21.43}, "how_its_cells_were_made": "The learned potential PET-MAD-S 1.6 cooled 6 melts of about 98 atoms (starting temperature 3300 to 3700 K) at 73 to 240 K/ps, with its pressure corrected to DFT's, to 45% of their starting temperature, and then to 300 K in a few ps. VASP, in r²SCAN+rVV10 without spin, then relaxed each glass's atoms and volume at 0 K. Springs kept the hot anions from pairing. So fast a quench leaves more disorder than a real glass has, and the composition may really crystallise or unmix.", "cell": "Number 2 of 6. One cell's values scatter about the glass's.", "atoms_in_the_cell": {"In": 14, "O": 63, "Sn": 21}, "structure": {"method": "A learned potential's quench, last relaxed in r²SCAN+rVV10 by our DFT code.", "cubic_cell_side_angstrom": 10.902, "positions_angstrom": {"In": [[10.44, 9.56, 5.94], [0.44, 7.65, 9.4], [2.81, 8.15, 7.13], [5.34, 7.66, 9.97], [10.23, 3.07, 6.86], [2.57, 4.94, 8.24], [3.83, 1.61, 0.85], [3.25, 7.82, 1.98], [10.83, 10.32, 0.7], [8.3, 7.84, 0.17], [6.67, 10.71, 0.63], [4.93, 10.7, 3.7], [4.82, 2.99, 6.03], [10.07, 2.24, 3.06]], "O": [[2.42, 10.17, 7.89], [5.86, 1.38, 1.74], [3.93, 1.79, 7.67], [4.01, 4.81, 6.79], [10.42, 1.13, 10.44], [8.21, 2.7, 6.25], [10.02, 9.23, 3.85], [2.98, 4.77, 3.95], [8.74, 10.08, 1.19], [10.09, 3.17, 8.98], [3.95, 8.79, 0.25], [7.31, 5.67, 7.05], [10.36, 6.24, 8.2], [6.85, 9.96, 5.02], [0.41, 0.73, 2.33], [4.86, 0.24, 10.22], [3.67, 3.49, 1.58], [7.6, 6.63, 9.41], [4.53, 8.9, 8.46], [9.37, 7.71, 6.01], [7.52, 6.41, 4.41], [2.96, 2.22, 5.23], [6.44, 0.29, 7.47], [6.35, 6.83, 0.79], [1.06, 9.07, 2.09], [6.01, 1.73, 4.54], [4.73, 7.65, 6.16], [4.22, 10.58, 5.75], [0.02, 2.36, 4.98], [8.41, 3.62, 3.68], [0.88, 3.62, 2.77], [0.71, 8.28, 7.06], [6.32, 4.45, 2.03], [1.97, 3.79, 9.83], [0.99, 1.69, 7.53], [0.01, 6.3, 4.07], [9.65, 4.9, 6.01], [2.37, 6.9, 8.83], [1.16, 4.47, 6.56], [9.07, 0.0, 6.88], [5.06, 5.55, 9.52], [4.75, 6.83, 3.33], [2.29, 6.76, 5.65], [7.53, 3.93, 10.3], [3.33, 9.2, 3.52], [6.3, 9.65, 2.44], [1.29, 10.64, 5.25], [1.49, 6.6, 1.91], [8.61, 2.31, 1.45], [6.19, 3.16, 7.79], [3.33, 0.76, 2.67], [8.45, 0.77, 3.75], [9.39, 8.81, 9.05], [3.66, 5.96, 0.91], [8.41, 7.68, 2.36], [2.32, 0.91, 10.46], [4.97, 2.87, 10.35], [7.56, 0.98, 9.73], [1.22, 9.38, 10.22], [6.93, 9.21, 10.13], [7.21, 8.65, 7.5], [5.76, 4.48, 4.89], [10.3, 7.48, 0.5]], "Sn": [[6.63, 6.45, 2.72], [8.02, 10.18, 8.55], [7.62, 0.91, 5.64], [2.3, 4.83, 2.01], [6.97, 2.64, 2.77], [8.84, 2.45, 10.38], [10.65, 7.51, 2.57], [5.59, 9.36, 6.62], [5.04, 4.6, 0.47], [6.76, 4.83, 8.73], [8.19, 9.65, 3.18], [0.18, 6.41, 6.07], [5.52, 1.63, 8.87], [2.56, 0.73, 6.56], [8.6, 7.16, 7.73], [4.16, 6.0, 5.12], [3.11, 10.0, 9.77], [7.8, 4.67, 5.32], [1.0, 2.12, 9.46], [1.57, 3.58, 4.75], [1.78, 10.52, 3.31]]}}, "density": {"method": "The volume that VASP's r²SCAN+rVV10 gave after the learned potential's quench.", "known_error": "It was 4% from the measured density (root mean square) in 45 oxide glasses and dense films.", "g_per_cm3": 6.55}, "thermal_conductivity": {"method": "Calculated by the harmonic theory of Allen and Feldman, in r²SCAN+rVV10 without spin, by our plane-wave PAW DFT code. That relaxed the cell's atoms again at its volume, to 0.003 eV/Å, and found its force constants by perturbation theory, at 500 eV and Γ. They were interpolated to 4×4×4 wavevectors, with the long-ranged forces of the Born charges. A mode's diffusivity sums its couplings to the others by the heat flux, and we gave that sum's delta function a Gaussian's standard deviation of 1.1 meV, which is four spacings of the lower half of the modes. The modes have Bose–Einstein statistics, and the structure is frozen at every temperature. Anharmonicity, the long free paths of sound waves, any electrons' heat and a film's interfaces are left out.", "known_error": "It usually reads low, and it failed its check on films. For about 55 bulk oxide glasses at room temperature, it gave a median 0.8 of the measured value, and 0.65 to 1.1 for eight in ten. About a quarter of those were measured as diffusivities, which we multiplied by our own heat capacities. For 19 oxide and nitride films the median was 0.8 too, but that range was 0.5 to 1.6, and it predicted the changes between one laboratory's films no better than assuming none. In–Zn and In–Ga–Zn oxides read 0.45 to 0.75, and no oxide of Hf or Zr could be checked. Other temperatures are nearly unchecked, and the cold values can be much lower still, as Si₃N₄'s was at 100 K.", "at_300_k_w_per_m_k": 0.761, "along_x_y_and_z_at_300_k_w_per_m_k": [0.763, 0.77, 0.751], "by_temperature_w_per_m_k": {"100 K": 0.422, "150 K": 0.558, "200 K": 0.651, "250 K": 0.716, "300 K": 0.761, "400 K": 0.816, "500 K": 0.846, "600 K": 0.864}}, "dielectric_response": {"method": "Perturbation theory in r²SCAN+rVV10 by our DFT code, on a shifted 2×2×2 mesh, with the ions' part from the harmonic modes at Γ. One soft mode can dominate that part in a cell.", "known_error": "These weren't themselves checked against measurements. In 356 oxide cells both constants were a median 2% above those of a method in VASP, whose static constant erred by about 25% against measured oxides. That one was 1.6 to 1.8 times too high for five of nine films with much La or Zr, and only 0.4 to 0.6 of the four highest measured constants, those of Nb₂O₅, SrTa₂O₆, LaLuO₃ and a bismuth borate.", "electronic_dielectric_constant": 4.32, "static_dielectric_constant": 14.5, "mean_born_charges_e": {"In": 3.33, "O": -2.08, "Sn": 4.02}}, "notes_on_the_results": {"remarks": ["1 of the 6 melts showed Bragg peaks at first, and ended amorphous only when cooled again, faster."]}, "run_times": ["r²SCAN+rVV10 relaxation, perturbation theory with a field and Allen–Feldman sums in our DFT code (98 atoms): 685 s on 16 vCPUs (AMD EPYC)."]}